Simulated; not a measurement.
{"formula": "Ti4NbMn5", "space_group": "P4/mmm", "property": "electric field gradients and quadrupole couplings", "method": {"name": "r²SCAN", "program": "dft", "known_error": "In our tests on 74 crystals, none a known magnet or with a U, 83 quadrupole couplings lay typically 10% from the measured ones, but small ones can be far off, and in four salts with nearly degenerate d orbitals Fe's Mössbauer splittings were mostly 1.6 to 3 times too large."}, "notes": ["The gradients are for atoms at rest. Vzz is the tensor's principal value of largest size. A coupling is the size of eQVzz/h, for the isotope's tabulated quadrupole moment Q (Stone, IAEA, INDC(NDS)-0833, 2021). A site's number counts its element's sites in the structure's order.", "The gradients are those of the magnetic state, whose order, uneven filling of the orbitals or slight distortion can give a site a gradient or an asymmetry that the structure's symmetry forbids. Where it makes a site's atoms differ, the largest is given. An NQR line leaves out the hyperfine field of that order, which would split it.", "The remaining notes are on the crystal's structure and ground state.", "r²SCAN can give a metal moments that are too large, or that the real one lacks, and can choose the wrong order."], "caution": "The crystal's structure or ground state is in some doubt; see the notes after the results.", "values": {"sites": {"Ti1": {"Vzz_1e21_V_per_m2": 0.3, "asymmetry": 0.0, "isotope": "49Ti", "quadrupole_coupling_size_MHz": 1.79, "highest_NQR_line_MHz": 0.384}, "Ti2": {"Vzz_1e21_V_per_m2": 0.39, "asymmetry": 0.0, "isotope": "49Ti", "quadrupole_coupling_size_MHz": 2.34, "highest_NQR_line_MHz": 0.501}, "Nb": {"Vzz_1e21_V_per_m2": -0.87, "asymmetry": 0.0, "Vzz_axis": "along c", "isotope": "93Nb", "quadrupole_coupling_size_MHz": 6.75, "highest_NQR_line_MHz": 1.12}, "Mn1": {"Vzz_1e21_V_per_m2": 1.09, "asymmetry": 0.0, "isotope": "55Mn", "quadrupole_coupling_size_MHz": 8.71, "highest_NQR_line_MHz": 2.61}, "Mn2": {"Vzz_1e21_V_per_m2": 0.5, "asymmetry": 0.0, "isotope": "55Mn", "quadrupole_coupling_size_MHz": 3.96, "highest_NQR_line_MHz": 1.19}, "Mn3": {"Vzz_1e21_V_per_m2": -1.28, "asymmetry": 0.0, "isotope": "55Mn", "quadrupole_coupling_size_MHz": 10.2, "highest_NQR_line_MHz": 3.07}}}, "structure": {"cell": {"a": 3.028, "c": 15.204}, "sites": [["Ti", "2g", 0, 0, 0.1946], ["Ti", "2g", 0, 0, 0.4043], ["Nb", "1a", 0, 0, 0], ["Mn", "1d", 0.5, 0.5, 0.5], ["Mn", "2h", 0.5, 0.5, 0.1004], ["Mn", "2h", 0.5, 0.5, 0.3]], "relaxed_in": "r²SCAN", "starting_structure": "a calculated one from the Alexandria database"}, "ground_state": {"method": "r²SCAN", "program": "dft", "energy_above_hull_meV_per_atom": 18, "magnetic_order": "ferrimagnetic", "kind_of_order_is_decided_in_this_method": false}, "notes_on_the_results": {"notes": ["By Löwdin's projections, Nb's d orbitals hold 4.44 electrons, and dxy + dx²−y² − (dxz + dyz)/2 − dz² is −0.01, with z along the axis of Vzz. These counts move charge from anions to cations, so they compare only between sites with like neighbours, and to about 0.03 electron. A positive imbalance makes Vzz more positive, but uneven p orbitals, which aren't counted, often outweigh it.", "At Ti1, Ti2, Mn1, Mn2 and Mn3, a coarser mesh of k-points may change the gradient by up to a quarter, or by 0.04 × 10²¹ V/m² where it is small.", "The remaining notes are on the crystal's structure and ground state.", "The magnetic order is undecided, since the lowest states are too close to rank with confidence."]}, "run_times": {"this_property": ["r²SCAN single point with electric field gradients, 2 runs (10 atoms, spin-polarised): 65 s (1,350 k-points) and 86 s (2,888 k-points) on 16 vCPUs (AMD EPYC).", "r²SCAN single point (10 atoms, 676 k-points, spin-polarised): 68 s on 16 vCPUs (AMD EPYC).", "Together these used 58 vCPU-minutes."]}}